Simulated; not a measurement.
{"formula": "MnCoSi", "space_group": "P6_3/mmc", "property": "plasma frequency and Fermi velocity", "method": {"name": "r²SCAN", "program": "The DFT code and BoltzTraP2 26.3.1", "known_error": "In our tests on 28 metals, its plasma frequencies missed the measured ones by 13% in the median and were mostly too high, most of all in the magnets Fe and FeSn, at 1.7 and 2.6 times the measured."}, "notes": ["BoltzTraP2 interpolated the bands from 280 irreducible k-points. The sums over the Fermi surface are at 300 K, without spin–orbit coupling. The plasma frequency is Drude's, unscreened. All electrons are taken to have one mean free path λ, which isn't calculated. Correlations that make electrons heavier are left out.", "These are the figures of the magnetic order that is given, and can change much with that order.", "The remaining notes are on the crystal's structure and ground state.", "r²SCAN puts the magnetic metals Cr, Fe and Co too low in energy beside many of their compounds, so one that has been made can seem unstable, most of all where that element is among its competing phases.", "r²SCAN can give a metal moments that are too large, or that the real one lacks, and can choose the wrong order.", "r²SCAN's large moments on Mn made several metals' volumes over 5% too large in our tests."], "values": {"plasma_frequency_eV": 3.53, "rms_fermi_velocity_1e5_m_per_s": 3.63, "resistivity_times_mean_free_path_1e-16_ohm_m2": 17.6, "lowest_plasma_frequency_eV": 1.37, "highest_plasma_frequency_eV": 4.22, "resistivity_times_mean_free_path_along_best_axis_1e-16_ohm_m2": 12.7, "resistivity_times_mean_free_path_along_worst_axis_1e-16_ohm_m2": 73.5}, "structure": {"cell": {"a": 3.933, "c": 5.196}, "sites": [["Mn", "2a", 0, 0, 0], ["Co", "2c", "1/3", "2/3", 0.25], ["Si", "2d", "1/3", "2/3", 0.75]], "relaxed_in": "r²SCAN", "starting_structure": "a calculated one from the Open Quantum Materials Database"}, "ground_state": {"method": "r²SCAN", "program": "dft", "energy_above_hull_meV_per_atom": 90, "magnetic_order": "antiferromagnetic"}, "notes_on_the_results": {"notes": ["The plasma frequency is 4.22 eV in the ab plane and 1.37 along c, with a root mean square of 3.53. On their own k-mesh, these sums have 0.42 states per eV and atom at the Fermi level.", "The resistivity times λ is 12.7 × 10⁻¹⁶ Ω m² in the ab plane and 73.5 along c, with a harmonic mean of 17.6.", "The remaining notes are on the crystal's structure and ground state.", "The crystal lies 90 meV per atom above another structure of this formula, a measured one (COD 1009071) in space group Pnma."]}, "run_times": {"this_property": ["r²SCAN single point with band energies, 5 runs (12 atoms, 845 k-points, spin-polarised): from 19 s (bands at 57 k-points) to 54 s (bands at 320 k-points) on 16 vCPUs (AMD EPYC), summing to 3.1 min.", "BoltzTraP2, band interpolation and Boltzmann transport, 3 runs (12 atoms, 18 bands): from 7 s (57 irreducible k-points) to 12 s (280 irreducible k-points) on 4 vCPUs (Intel Xeon), summing to 27 s.", "Together these used 51 vCPU-minutes."]}}